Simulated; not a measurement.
{"conductor": "Ta (bcc)", "boundary": "Σ9 (111)/(-1-15)[1-10] asymmetric tilt boundary", "disorientation_deg": 38.9, "series": ["The resistance of grain boundaries in Ta (bcc): the misorientation of the (114) twin, on other planes through [1-10]", "The resistance of the Σ9 (111)/(-1-15)[1-10] asymmetric tilt boundary in cubic conductors"], "method": "Landauer transmission at zero bias between two semi-infinite perfect crystals, from plane-wave PAW DFT in our DFT code, in r²SCAN, PBEsol, LAK (the meta-GGA of Lebeda, Aschebrock and Kümmel) and PBEsol+SOC (with spin–orbit coupling), all on one structure. The junction's potential comes from a slab of 350 atoms, with about 15 Å or more of each crystal, k-points that span 38 Å or more, a Gaussian smearing of 0.1 eV and no search for lower electronic states. Each crystal's potential comes from a bulk run of its own. The plane waves fade out smoothly around 330 eV in r²SCAN, 300 eV in PBEsol, 570 eV in LAK and 300 eV in PBEsol+SOC. The conductance per area, G, is averaged over the electrons' energies at 300 K, with the atoms at rest, and is summed over 160 inequivalent k-points in r²SCAN, which the program refined. With G₁ and G₂ the perfect crystals' ballistic conductances, the specific resistance is 1/G − (1/G₁ + 1/G₂)/2, a formula that takes the arriving electrons' directions to be randomised. 1 fΩ m² is 10⁻¹⁵ Ω m². In r²SCAN, PBEsol, LAK and PBEsol+SOC we left out the program's second self-consistent run, at 300 K and on refined k-points.", "structure_found_by": "The clean boundary is flat, ordered and at 0 K. 2,880 trials on interatomic potentials, ranked by the learned potential PET-MAD, proposed its forms. r²SCAN relaxed the best in a periodic bicrystal, whose boundaries are about 14 Å apart, and this is the lowest that ended soundly, or the simplest that ties with it. It was then set between two perfect crystals at r²SCAN's lattice, which were held at the offset of that bicrystal's grains, and r²SCAN relaxed the 26 Å between them again, in a slab with about 7 Å or more of each.", "tests": "On 15 ordered grain boundaries in 11 conductors, 25 Å of each crystal in the slab changed the resistance by at most 0.5%. Relaxing a region about 10 Å thicker around each of those boundaries changed its resistance by at most 2%. As a second code, SIESTA with TBtrans repeated 200 of our smaller ordered boundaries in PBEsol, on the same structures and by the same formula. Of those, 95 had a guest, and 183 were drawn at random. It gave no result on 2 more. Our DFT code's whole resistance differed from SIESTA's by a median 1.3%, and by at most 20%.", "lab_check": "This method missed its lab check. As a share of what measured polycrystals show for each boundary crossed, which is itself uncertain by up to twofold, the median resistance of clean coincidence boundaries was about 90% in Al, 20% in Cu and 20% in Ni. Against less certain measurements it was about 50% in Au and 80% in Mo. Aluminium's coherent twin resisted 9 times as much as in its one measurement, in each of two programs. Earlier studies by this method missed too, as real boundaries in bulk metals resisted more than the calculated ones.", "doubts": ["Some of these results are doubtful; see the notes after them."], "results": {"r²SCAN": {"specific_resistance_fOhm_m2": 1.1, "conductance_per_fOhm_m2": 0.5957, "perfect_crystal's_ballistic_conductance_per_fOhm_m2": {"lower grain": 1.71, "upper grain": 1.77}, "percent_of_channels_reflected": {"lower grain": 65.2, "upper grain": 66.3}, "percent_that_must_reflect_for_want_of_a_channel_at_the_same_wavevector_of_this_cell": {"lower grain": 3.0, "upper grain": 5.0}, "program's_estimate_of_the_k_sum's_error_in_the_conductance_percent": 0.4}, "PBEsol": {"specific_resistance_fOhm_m2": 1.01, "conductance_per_fOhm_m2": 0.6355, "perfect_crystal's_ballistic_conductance_per_fOhm_m2": {"lower grain": 1.77, "upper grain": 1.81}, "percent_of_channels_reflected": {"lower grain": 64.0, "upper grain": 64.9}, "percent_that_must_reflect_for_want_of_a_channel_at_the_same_wavevector_of_this_cell": {"lower grain": 3.0, "upper grain": 5.0}, "program's_estimate_of_the_k_sum's_error_in_the_conductance_percent": 0.4}, "LAK": {"specific_resistance_fOhm_m2": 1.24, "conductance_per_fOhm_m2": 0.5424, "perfect_crystal's_ballistic_conductance_per_fOhm_m2": {"lower grain": 1.63, "upper grain": 1.68}, "percent_of_channels_reflected": {"lower grain": 66.7, "upper grain": 67.7}, "percent_that_must_reflect_for_want_of_a_channel_at_the_same_wavevector_of_this_cell": {"lower grain": 2.0, "upper grain": 5.0}, "program's_estimate_of_the_k_sum's_error_in_the_conductance_percent": 0.5}, "PBEsol+SOC": {"specific_resistance_fOhm_m2": 1.03, "conductance_per_fOhm_m2": 0.6297, "perfect_crystal's_ballistic_conductance_per_fOhm_m2": {"lower grain": 1.76, "upper grain": 1.8}, "percent_of_channels_reflected": {"lower grain": 64.1, "upper grain": 65.0}, "percent_that_must_reflect_for_want_of_a_channel_at_the_same_wavevector_of_this_cell": {"lower grain": 3.0, "upper grain": 5.0}, "program's_estimate_of_the_k_sum's_error_in_the_conductance_percent": 0.4}}, "range_across_methods_as_percent_of_their_mean": 20.5, "resistivity_that_one_such_boundary_across_a_line_every_10_nm_would_add_uOhm_cm": {"r²SCAN": 11.0, "PBEsol": 10.1, "LAK": 12.4, "PBEsol+SOC": 10.3}, "copper_calculated_likewise": {"boundary": "Σ5 (210)[001] symmetric tilt boundary", "specific_resistance_fOhm_m2": {"r²SCAN": 0.142, "PBEsol": 0.14, "LAK": 0.146}, "this_boundary's_over_that": {"r²SCAN": 7.7, "PBEsol": 7.2, "LAK": 8.5}}, "the_boundary": {"about": "In r²SCAN, for the clean boundary in the periodic bicrystal. A bond joins atoms within 3.99 Å. An atom is disturbed if its neighbours lie, as a root mean square, over a tenth of the shortest bond from their places in either grain. The grains are distorted even in their middles, so the bicrystal's two boundaries interact. ", "lattice_constants_A": [3.305, 3.305, 3.305], "energy_J_m2": 1.401, "excess_volume_A3_per_A2": 0.21, "repeat's_area_A2": 113.5, "the_boundary's_plane_is": "no mirror or glide plane", "disturbed_atoms_per_nm2": 39.6, "net_bonds_missing_per_nm2": 8.8, "shortest_distances_A": {"bicrystal": {"Ta–Ta": 2.54}, "bulk": {"Ta–Ta": 2.86}}}, "its_electrons": {"method": "r²SCAN", "percent_reflected_at_0.15_eV_below_the_Fermi_level_at_it_and_0.15_eV_above": [67, 66, 65], "least_and_most_Bader_charge_e": {"between_the_crystals": {"Ta": [-0.29, 0.43]}, "in_the_lower_crystal": {"Ta": 0.0}}}, "structure": {"repeat_in_the_plane_A": [[9.3474, 0.0, 0.0], [-2.3369, 12.1427, 0.0]], "lower_crystal": {"fills_the_heights_below_A": 1.143, "vectors_A": [[2.3369, -4.0476, 0.0], [4.6737, 0.0, 0.0], [2.3369, -1.3492, 0.954]], "atoms_A": [["Ta", 3.505, 0.675, 6.39]]}, "atoms_between_A": [["Ta", 1.166, 7.421, 1.608], ["Ta", 5.845, 7.416, 1.608], ["Ta", 3.503, 3.365, 1.618], ["Ta", 8.178, 3.368, 1.615], ["Ta", 3.502, 11.466, 1.612], ["Ta", -1.168, 11.47, 1.613], ["Ta", 3.509, 6.059, 2.562], ["Ta", -1.167, 6.066, 2.568], ["Ta", 5.841, 2.014, 2.581], ["Ta", 1.169, 2.017, 2.574], ["Ta", 5.846, 10.115, 2.567], ["Ta", 1.165, 10.119, 2.573], ["Ta", 5.844, 4.71, 3.539], ["Ta", 1.173, 4.713, 3.527], ["Ta", 8.186, 0.665, 3.53], ["Ta", 3.498, 0.672, 3.545], ["Ta", -1.166, 8.77, 3.534], ["Ta", 3.506, 8.76, 3.511], ["Ta", 8.187, 3.36, 4.493], ["Ta", 3.497, 3.36, 4.502], ["Ta", -1.171, 11.469, 4.508], ["Ta", 3.503, 11.457, 4.487], ["Ta", 1.169, 7.413, 4.482], ["Ta", 5.847, 7.413, 4.482], ["Ta", 1.174, 2.015, 5.456], ["Ta", 5.833, 2.009, 5.435], ["Ta", 1.149, 10.121, 5.436], ["Ta", 5.855, 10.108, 5.425], ["Ta", 3.513, 6.049, 5.419], ["Ta", -1.165, 6.066, 5.428], ["Ta", 3.48, 0.672, 6.412], ["Ta", 8.19, 0.651, 6.365], ["Ta", 3.502, 8.757, 6.329], ["Ta", -1.172, 8.773, 6.397], ["Ta", 5.851, 4.705, 6.392], ["Ta", 1.172, 4.722, 6.366], ["Ta", 3.494, 11.443, 7.309], ["Ta", 1.162, 7.419, 7.324], ["Ta", 8.205, 3.358, 7.345], ["Ta", 5.85, 7.412, 7.333], ["Ta", -1.178, 11.475, 7.445], ["Ta", 3.479, 3.367, 7.414], ["Ta", 5.842, 2.018, 8.223], ["Ta", 5.832, 10.09, 8.273], ["Ta", 3.508, 6.071, 8.256], ["Ta", -1.157, 6.057, 8.277], ["Ta", 1.156, 10.097, 8.283], ["Ta", 1.153, 2.039, 8.328], ["Ta", 3.494, 8.745, 9.199], ["Ta", 8.219, 0.657, 9.222], ["Ta", 5.831, 4.705, 9.212], ["Ta", 1.208, 4.689, 9.236], ["Ta", -1.183, 8.799, 9.258], ["Ta", 3.426, 0.679, 9.261], ["Ta", 3.469, 11.462, 10.093], ["Ta", 1.096, 7.387, 10.202], ["Ta", 5.914, 7.373, 10.222], ["Ta", 8.203, 3.402, 10.229], ["Ta", 3.52, 3.427, 10.64], ["Ta", -1.202, 11.375, 10.832], ["Ta", 5.878, 1.953, 10.903], ["Ta", 3.527, 6.226, 10.997], ["Ta", 5.7, 10.019, 11.06], ["Ta", 1.254, 10.015, 11.082], ["Ta", -1.135, 6.053, 11.115], ["Ta", 1.087, 2.084, 11.21], ["Ta", 6.001, 4.757, 12.002], ["Ta", 8.077, 0.662, 12.018], ["Ta", 3.452, 0.671, 12.035], ["Ta", 1.18, 4.853, 12.046], ["Ta", -1.203, 8.606, 12.121], ["Ta", 3.487, 8.731, 12.183], ["Ta", 3.44, 11.59, 12.917], ["Ta", 5.474, 2.348, 13.444], ["Ta", 3.623, 5.381, 13.461], ["Ta", 5.707, 7.543, 13.466], ["Ta", 8.54, 3.139, 13.474], ["Ta", 1.247, 7.584, 13.495], ["Ta", 0.324, 10.398, 13.63], ["Ta", 6.503, 10.384, 13.629], ["Ta", 1.002, 0.602, 13.66], ["Ta", 2.561, 2.847, 13.686], ["Ta", 8.198, 5.934, 13.9], ["Ta", 3.407, 9.847, 14.767], ["Ta", 5.857, 4.87, 14.867], ["Ta", 1.177, 4.924, 14.919], ["Ta", 7.724, 0.434, 15.04], ["Ta", 3.704, 0.377, 15.062], ["Ta", -1.25, 8.373, 15.092], ["Ta", 3.437, 7.214, 15.538], ["Ta", 0.954, 2.205, 15.934], ["Ta", 5.789, 2.27, 16.067], ["Ta", 1.077, 9.526, 16.194], ["Ta", 5.758, 9.531, 16.194], ["Ta", -1.277, 11.408, 16.246], ["Ta", 8.13, 4.347, 16.397], ["Ta", 3.46, 4.446, 16.396], ["Ta", 3.411, 11.636, 16.924], ["Ta", 5.945, 6.774, 16.94], ["Ta", 0.912, 6.783, 16.944], ["Ta", 3.362, 1.784, 17.468], ["Ta", 8.11, 1.738, 17.532], ["Ta", 3.415, 8.951, 17.752], ["Ta", -1.254, 8.992, 17.834], ["Ta", 1.082, 4.086, 18.028], ["Ta", 5.764, 4.122, 18.082], ["Ta", 1.023, 11.264, 18.382], ["Ta", 5.801, 11.24, 18.403], ["Ta", 3.42, 6.278, 18.606], ["Ta", 8.099, 6.262, 18.691], ["Ta", 1.085, 1.302, 18.962], ["Ta", 5.737, 1.345, 19.046], ["Ta", 5.741, 8.517, 19.286], ["Ta", 1.097, 8.513, 19.286], ["Ta", 3.405, 3.597, 19.61], ["Ta", 8.104, 3.589, 19.651], ["Ta", 3.414, 10.767, 19.985], ["Ta", -1.252, 10.779, 20.0], ["Ta", 5.762, 5.846, 20.261], ["Ta", 1.076, 5.842, 20.256], ["Ta", 3.406, 0.882, 20.606], ["Ta", 8.094, 0.878, 20.627], ["Ta", -1.252, 8.09, 20.908], ["Ta", 3.417, 8.064, 20.873], ["Ta", 5.755, 3.144, 21.226], ["Ta", 1.083, 3.147, 21.224], ["Ta", 1.076, 10.316, 21.559], ["Ta", 5.761, 10.312, 21.562], ["Ta", 8.096, 5.38, 21.874], ["Ta", 3.416, 5.382, 21.829], ["Ta", 5.749, 0.436, 22.192], ["Ta", 1.086, 0.442, 22.191], ["Ta", 1.082, 7.624, 22.495], ["Ta", 5.757, 7.621, 22.492], ["Ta", 8.099, 2.693, 22.829], ["Ta", 3.411, 2.696, 22.815], ["Ta", 3.416, 9.875, 23.122], ["Ta", -1.255, 9.874, 23.158], ["Ta", 1.089, 4.935, 23.461], ["Ta", 5.75, 4.931, 23.459], ["Ta", 8.093, -0.009, 23.764], ["Ta", 3.415, -0.008, 23.767], ["Ta", 3.419, 7.176, 24.068], ["Ta", -1.255, 7.177, 24.083], ["Ta", 1.084, 2.236, 24.418], ["Ta", 5.751, 2.234, 24.41], ["Ta", 5.75, 9.428, 24.731], ["Ta", 1.086, 9.428, 24.734], ["Ta", 3.417, 4.484, 25.055], ["Ta", 8.093, 4.485, 25.051], ["Ta", -1.256, 11.687, 25.373], ["Ta", 3.417, 11.685, 25.366], ["Ta", 5.752, 6.734, 25.682], ["Ta", 1.085, 6.735, 25.686], ["Ta", 3.418, 1.784, 26.005], ["Ta", 8.09, 1.783, 26.003], ["Ta", -1.256, 8.986, 26.315], ["Ta", 3.417, 8.986, 26.316], ["Ta", 5.753, 4.04, 26.633], ["Ta", 1.082, 4.041, 26.639]], "upper_crystal": {"fills_the_heights_above_A": 26.796, "vectors_A": [[4.6737, 0.0, 0.0], [2.3369, 12.1427, 0.0], [-2.3369, -4.947, 0.318]], "atoms_A": [["Ta", 1.08, 13.031, 20.595]]}}, "notes_on_the_results": {"doubts": ["The bicrystal in which it was searched was distorted even in its grains' middles, so thicker grains may have another form.", "In the transmission's longer slab r²SCAN leaves a force of 0.12 eV/Å on a relaxed atom."]}, "run_times": ["r²SCAN relaxation between two leads, in our DFT code (246 atoms): 67 s on one H100.", "r²SCAN transmission in our DFT code (350 atoms): 911 s on one H100.", "PBEsol transmission in our DFT code (350 atoms): 910 s on one H100.", "LAK transmission in our DFT code (350 atoms): 2,654 s on one H100.", "PBEsol+SOC transmission in our DFT code (350 atoms): 6,474 s on one H100."]}